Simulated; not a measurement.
{"formula": "Ga2Al2GeO8", "space_group": "C2/m", "property": "electric field gradients and quadrupole couplings", "method": {"name": "r²SCAN", "program": "dft", "known_error": "In our tests on 74 crystals, 83 quadrupole couplings of various elements lay typically 10% from the measured ones, and within 25% four times in five, though small ones can be far off."}, "notes": ["The gradients are for atoms at rest. Vzz is the tensor's principal value of largest size. A coupling is the size of eQVzz/h, for the isotope's tabulated quadrupole moment Q (Stone, IAEA, INDC(NDS)-0833, 2021). A site's number counts its element's sites in the structure's order.", "The remaining notes are on the crystal's structure and ground state.", "The gap in r²SCAN is typically 20 to 30% too narrow, by our tests."], "caution": "Some of these results are doubtful; see the notes after them.", "structure": {"cell": {"a": 11.919, "b": 2.943, "c": 9.282, "beta": 125.06}, "sites": [["Ga", "4i", 0.4603, 0, 0.2836], ["Al", "4i", 0.2438, 0, 0.6362], ["Ge", "2a", 0, 0, 0], ["O", "4i", 0.1155, 0, 0.6905], ["O", "4i", 0.1596, 0, 0.2228], ["O", "4i", 0.3517, 0, 0.5364], ["O", "4i", 0.4339, 0, 0.0677]], "relaxed_in": "r²SCAN", "starting_structure": "a calculated one from the Open Quantum Materials Database"}, "values": {"sites": {"Ga": {"Vzz_1e21_V_per_m2": 1.66, "asymmetry": 0.35, "isotope": "69Ga", "quadrupole_coupling_size_MHz": 6.87, "highest_NQR_line_MHz": 3.5}, "Al": {"Vzz_1e21_V_per_m2": -0.8, "asymmetry": 0.72, "Vzz_axis": "along b", "isotope": "27Al", "quadrupole_coupling_size_MHz": 2.84, "highest_NQR_line_MHz": 0.786}, "Ge": {"Vzz_1e21_V_per_m2": -8.82, "asymmetry": 0.37, "isotope": "73Ge", "quadrupole_coupling_size_MHz": 41.8, "highest_NQR_line_MHz": 6.89}, "O1": {"Vzz_1e21_V_per_m2": -9.39, "asymmetry": 0.02, "isotope": "17O", "quadrupole_coupling_size_MHz": 5.81, "highest_NQR_line_MHz": 1.74}, "O2": {"Vzz_1e21_V_per_m2": -7.84, "asymmetry": 0.97, "isotope": "17O", "quadrupole_coupling_size_MHz": 4.85, "highest_NQR_line_MHz": 1.29}, "O3": {"Vzz_1e21_V_per_m2": 4.46, "asymmetry": 0.23, "isotope": "17O", "quadrupole_coupling_size_MHz": 2.76, "highest_NQR_line_MHz": 0.819}, "O4": {"Vzz_1e21_V_per_m2": -10.4, "asymmetry": 0.12, "isotope": "17O", "quadrupole_coupling_size_MHz": 6.45, "highest_NQR_line_MHz": 1.93}}}, "ground_state": {"method": "r²SCAN", "program": "dft", "energy_above_hull_meV_per_atom": 5, "magnetic_order": "none"}, "notes_on_the_results": {"notes": ["By Löwdin's projections, Al's p orbital along the axis of Vzz holds 0.41 electrons, and the two across it 0.41 each on average. These counts move charge from anions to cations, so they compare only between sites with like neighbours, and to about 0.03 electron. In our tests an imbalance of under 0.2 electron followed the gradient poorly.", "Where the asymmetry is near 1, Vzz's sign and axis say little."]}, "run_times": {"this_property": ["r²SCAN single point with electric field gradients (13 atoms, 300 k-points): 16 s on 4 vCPUs (AMD EPYC).", "r²SCAN single point (13 atoms, 300 k-points): 23 s on 4 vCPUs (AMD EPYC).", "Together these used 2.6 vCPU-minutes."]}}